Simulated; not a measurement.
{"molecule": "W(O)H", "what": "How hydridooxotungsten ionises, takes up an electron and breaks into ions, in the gas", "formula": "HOW", "about": "Each species is calculated as one molecule in vacuum, in its lowest form found. Molecules are chosen to fill series, and some have never been made.", "series": ["The ions of M(O)H, in the gas", "The ions of W(O)X, in the gas", "The ions of WOₙH, in the gas", "The ions of W(O)Hₙ, in the gas", "Ions by the loss of O from M(O)H, in the gas", "Ions by the loss of O from W(O)X, in the gas", "Ions by the loss of O from W(O)Hₙ, in the gas", "Ions by the loss of H from M(O)H, in the gas", "Ions by the loss of X from W(O)X, in the gas", "Ions by the loss of H from WOₙH, in the gas"], "method": {"program": "PySCF 2.15.1, with density fitting. Our own code converges most of its orbitals, by direct minimisation, moves the atoms, and does some of its sums in a faster order.", "structures": "Relaxed in ωB97X-D3(BJ) and def2-TZVP (def2-SVP on C and H past 12 atoms), with core potentials beyond Kr, and with diffuse s and p functions for an anion. Differences of its forces gave the harmonic vibrations. Hirshfeld's charges and spins rest on spherical, spin-restricted Hartree–Fock atoms in their ground configurations, with fractional fillings.", "search": "A neutral's shapes, conformers and spins were searched with the learned potential OrbMol-v2, and then with DFT. Each ion was relaxed in its likely spins, first in def2-SVP, from the neutral's structure, from forms that the potential proposed and, with up to 8 atoms, from stretched and bent ones. It's the lowest form that any start reached, even if its bonds changed. Other isomers weren't searched for, and may lie lower.", "energies": "Differences of single points on those structures, with all electrons and scalar relativity (X2C), in x2c-TZVPPall with diffuse s, p and d functions (on H, x2c-TZVPall with a diffuse s). Each electronic state is the lowest found in ωB97X-D3(BJ), and the other methods start from it. Open shells are unrestricted, and so is a singlet where that was found to lower it. The main method is ωB97M-V, whose VV10 term is added after convergence, and B2GP-PLYP is a double hybrid. Each species has the spin that is lowest in ωB97M-V, unless all three other functionals put another lower. PBE0, and r²SCAN more so, tend to spread a hole or an extra electron too widely, which makes such ions too stable. An anion counts only if it holds its electron, in ωB97M-V and at its own structure, since the energy of one that doesn't depends on the basis.", "CCSD(T)": "On BHandHLYP's determinant of the same state, in x2c-QZVPPall with diffuse s to f functions (on H, x2c-TZVPPall with diffuse s and p). The empty orbitals are cut to the natural ones with fillings over about 10⁻⁴, and MP2 adds the rest. The valence is correlated, with the outer core of groups 1 to 12 and the filled d shell of groups 13 and 14. It isn't extrapolated to a complete basis.", "shared_terms": "Every method's value includes the same spin–orbit shift, from two-component X2C with Boettger's screening, in a split-valence basis, with 30% exact and 70% non-collinear Slater exchange, whose spin part is scaled where a transition metal's spin would otherwise change. In tests that scaling itself lowered a state by up to 0.14 eV (2% of an ionisation energy), and which states had it isn't recorded. The shift can also miss much of a degenerate level's lowering, which matters most in small radicals of heavy metals. Adiabatic values and thresholds are for 0 K, with the same unscaled zero-point energies. Vertical ones have none. An affinity is positive where the anion lies below the neutral.", "neutrals_whose_search_was_refined_in_PBE0-D3(BJ)_in_dft": ["WO"]}, "checks_against_measurements": ["On 24 measured vertical ionisation energies of transition metals' compounds (d⁰ and d¹⁰ halides and oxides, metallocenes and two carbonyls), ωB97M-V is off by a mean of 0.22 eV (2.3%), which passes the limit of 5% that was set beforehand, as do its trends. It had no case like this one, so this counts as unchecked.", "On 23 measured adiabatic ionisation energies of transition metals' compounds (small oxides, carbonyls, Cp compounds and three monofluorides), ωB97M-V is off by a mean of 0.22 eV (2.9%), which passes the limit of 5% that was set beforehand, as do its trends. It had no case like this one, so this counts as unchecked.", "On 36 measured adiabatic electron affinities of transition metals' compounds (mostly oxides and carbonyls, with only two halides), ωB97M-V is off by a mean of 0.20 eV (9.8%), which passes the limit of 12% that was set beforehand, as do its trends. It had no case like this one, so this counts as unchecked.", "On 14 measured vertical detachment energies (two thirds of them of metal halides' closed-shell anions), ωB97M-V is off by a mean of 0.13 eV (2.7%), but that is too few to judge. It gave no value for 1 more. Its mean signed error is -2.0%, and its largest is 0.22 eV. Its differences between related molecules are 17% off, and 5 of the 5 that are clearly not zero have the right sign. The other methods' mean errors are PBE0-D3(BJ) 11.1% on 14, r²SCAN-D4 15.0% on 14, B2GP-PLYP-D3(BJ) 5.4% on 14, CCSD(T) 1.2% on 14.", "On 16 measured thresholds of dissociative ionisation (of halomethanes, three hydrides and three carbonyls), ωB97M-V is off by a mean of 0.25 eV (2.1%), which passes the limit of 3% that was set beforehand, as do its trends. It had no case like this one, so this counts as unchecked.", "Vertical affinities and the other thresholds have no check of their own."], "check_of_the_search": "120 of these molecules, of up to 25 atoms, were drawn at random and calculated again from other starts, with twice the search. Of 63 main-group ones, 59 kept their ionisation energies and adiabatic affinity within 0.05 eV (about 0.5% of an ionisation energy), and in 1 a value changed by over 0.2 eV or only one search found the ion. Of 57 with a transition metal, 54 kept their ionisation energies and adiabatic affinity within 0.05 eV (about 0.5% of an ionisation energy), and in none a value changed by over 0.2 eV or only one search found the ion.", "check_in_a_second_code": "Psi4 1.11 repeated ωB97M-V's single points for 56 small molecules drawn at random, from its own first guess and with no search for the electronic state. Of 99 adiabatic ionisation energies and affinities, 88 agree within 0.02 eV (about 0.2% of an ionisation energy, or 1% of an affinity), and 9 differ by over 0.1 eV. In 8 of those Psi4's total energies are the higher, as they would be if it stopped in a higher state. The median difference is 0.3 meV. ", "doubts": ["Some of these results are doubtful; see the notes after them."], "ionisation": {"vertical_ionisation_energy": {"eV": {"ωB97M-V": 8.39, "PBE0-D3(BJ)": 8.43, "r²SCAN-D4": 8.42, "B2GP-PLYP-D3(BJ)": 8.23, "CCSD(T)": 8.24}, "agreement": "They agree on its sign, and span 0.20 eV (2% of ωB97M-V's).", "of_which_eV": {"spin–orbit": 0.02}}, "adiabatic_ionisation_energy": {"eV": {"ωB97M-V": 7.93, "PBE0-D3(BJ)": 7.93, "r²SCAN-D4": 7.93, "B2GP-PLYP-D3(BJ)": 7.75, "CCSD(T)": 7.81}, "agreement": "They agree on its sign, and span 0.18 eV (2% of ωB97M-V's).", "of_which_eV": {"zero-point": 0.03, "spin–orbit": 0.01}}, "the_ion's_relaxation_from_the_neutral's_structure_in_ωB97M-V_eV": -0.48, "the_orbital_that_is_emptied_in_ωB97M-V": {"percent_on": {"W 5d": 44, "W 6s": 24, "O 2p": 15, "H 1s": 8, "beyond the free atoms' filled and partly filled shells": 9}, "rms_radius_Å": 1.6, "without_that_electron_it_is_a": "triplet"}}, "attachment": {"vertical_electron_affinity": {"eV": {"ωB97M-V": 1.45, "PBE0-D3(BJ)": 1.28, "r²SCAN-D4": 1.25, "B2GP-PLYP-D3(BJ)": 1.35, "CCSD(T)": 1.47}, "agreement": "They agree on its sign, and span 0.22 eV (15% of ωB97M-V's).", "of_which_eV": {"spin–orbit": 0.14}}, "adiabatic_electron_affinity": {"eV": {"ωB97M-V": 1.48, "PBE0-D3(BJ)": 1.3, "r²SCAN-D4": 1.27, "B2GP-PLYP-D3(BJ)": 1.38, "CCSD(T)": 1.52}, "agreement": "They agree on its sign, and span 0.25 eV (17% of ωB97M-V's).", "of_which_eV": {"zero-point": 0.02, "spin–orbit": 0.14}}, "anion's_vertical_detachment_energy": {"eV": {"ωB97M-V": 1.5, "PBE0-D3(BJ)": 1.32, "r²SCAN-D4": 1.28, "B2GP-PLYP-D3(BJ)": 1.38, "CCSD(T)": 1.51}, "agreement": "They agree on its sign, and span 0.23 eV (15% of ωB97M-V's).", "of_which_eV": {"spin–orbit": 0.15}}, "the_ion's_relaxation_from_the_neutral's_structure_in_ωB97M-V_eV": -0.01, "the_extra_electron's_orbital_in_the_relaxed_anion_in_ωB97M-V": {"percent_on": {"W 6s": 54, "W 5d": 32, "beyond the free atoms' filled and partly filled shells": 9}, "rms_radius_Å": 2.0, "without_that_electron_it_is_a": "quartet"}}, "breaking": {"a_threshold_is": "The least energy that an electron has to bring, for two parts at rest in their lowest forms. An ion can appear later than that, since no barrier or rate of breaking is calculated, and attachment happens only at the molecule's resonances, which aren't calculated either. A negative threshold means that the step gives out energy. To break a bond into neutrals or an ion pair, an electron usually has to excite the molecule first, which can take several eV more than the energy given. Only the breaks that are listed were calculated, and another, such as one within a ligand or the loss of H2 or HX, may need less.", "breaks": [{"parts": [{"species": "WH", "name": "tungsten monohydride", "spins": {"WH": "sextet", "WH⁺": "quintet", "WH⁻": "quintet"}, "in_ωB97M-V_eV": {"adiabatic ionisation energy": 7.92, "adiabatic electron affinity": 0.99}}, {"species": "O", "name": "oxygen atom", "spins": {"O": "triplet", "O⁺": "quartet", "O⁻": "doublet"}, "in_ωB97M-V_eV": {"adiabatic ionisation energy": 13.79, "adiabatic electron affinity": 1.47}}], "thresholds": [{"bond dissociation energy at 0 K": "W(O)H → WH + O", "eV": {"ωB97M-V": 7.1, "PBE0-D3(BJ)": 6.91, "r²SCAN-D4": 7.22, "B2GP-PLYP-D3(BJ)": 7.37, "CCSD(T)": 7.18}, "agreement": "They agree on its sign, and span 0.46 eV (6% of ωB97M-V's).", "of_which_eV": {"zero-point": -0.1, "spin–orbit": 0.11}}, {"dissociative ionisation": "e⁻ + W(O)H → WH⁺ + O + 2 e⁻", "eV": {"ωB97M-V": 15.02, "PBE0-D3(BJ)": 15.03, "r²SCAN-D4": 15.43, "B2GP-PLYP-D3(BJ)": 15.27, "CCSD(T)": 15.16}, "agreement": "They agree on its sign, and span 0.41 eV (3% of ωB97M-V's).", "of_which_eV": {"zero-point": -0.09, "spin–orbit": -0.12}, "dissociation_energy_of_W(O)H⁺_into_these_in_ωB97M-V_eV": 7.09}, {"dissociative ionisation": "e⁻ + W(O)H → WH + O⁺ + 2 e⁻", "eV": {"ωB97M-V": 20.89, "PBE0-D3(BJ)": 20.74, "r²SCAN-D4": 20.91, "B2GP-PLYP-D3(BJ)": 21.02, "CCSD(T)": 20.68}, "agreement": "They agree on its sign, and span 0.34 eV (2% of ωB97M-V's).", "of_which_eV": {"zero-point": -0.1, "spin–orbit": 0.11}, "dissociation_energy_of_W(O)H⁺_into_these_in_ωB97M-V_eV": 12.96}, {"dissociative attachment": "e⁻ + W(O)H → WH⁻ + O", "eV": {"ωB97M-V": 6.12, "PBE0-D3(BJ)": 6.17, "r²SCAN-D4": 6.47, "B2GP-PLYP-D3(BJ)": 6.53, "CCSD(T)": 6.16}, "agreement": "They agree on its sign, and span 0.41 eV (7% of ωB97M-V's).", "of_which_eV": {"zero-point": -0.11, "spin–orbit": -0.07}, "dissociation_energy_of_W(O)H⁻_into_these_in_ωB97M-V_eV": 7.6}, {"dissociative attachment": "e⁻ + W(O)H → WH + O⁻", "eV": {"ωB97M-V": 5.63, "PBE0-D3(BJ)": 5.54, "r²SCAN-D4": 5.73, "B2GP-PLYP-D3(BJ)": 6.0, "CCSD(T)": 5.78}, "agreement": "They agree on its sign, and span 0.46 eV (8% of ωB97M-V's).", "of_which_eV": {"zero-point": -0.1, "spin–orbit": 0.11}, "dissociation_energy_of_W(O)H⁻_into_these_in_ωB97M-V_eV": 7.12}, {"ion pair": "e⁻ + W(O)H → WH⁺ + O⁻ + e⁻", "eV": {"ωB97M-V": 13.55, "PBE0-D3(BJ)": 13.66, "r²SCAN-D4": 13.94, "B2GP-PLYP-D3(BJ)": 13.9, "CCSD(T)": 13.76}, "agreement": "They agree on its sign, and span 0.39 eV (3% of ωB97M-V's).", "of_which_eV": {"zero-point": -0.09, "spin–orbit": -0.12}}]}, {"parts": [{"species": "WO", "name": "tungsten monoxide", "spins": {"WO": "triplet", "WO⁺": "quartet", "WO⁻": "quartet"}, "in_ωB97M-V_eV": {"adiabatic ionisation energy": 8.07, "adiabatic electron affinity": 0.99}}, {"species": "H", "name": "hydrogen atom", "spins": {"H": "doublet", "H⁺": "singlet", "H⁻": "singlet"}, "in_ωB97M-V_eV": {"adiabatic ionisation energy": 13.45, "adiabatic electron affinity": 0.76}}], "thresholds": [{"bond dissociation energy at 0 K": "W(O)H → WO + H", "eV": {"ωB97M-V": 2.67, "PBE0-D3(BJ)": 2.86, "r²SCAN-D4": 3.09, "B2GP-PLYP-D3(BJ)": 2.59, "CCSD(T)": 2.58}, "agreement": "They agree on its sign, and span 0.51 eV (19% of ωB97M-V's).", "of_which_eV": {"zero-point": -0.15, "spin–orbit": -0.01}}, {"dissociative ionisation": "e⁻ + W(O)H → WO⁺ + H + 2 e⁻", "eV": {"ωB97M-V": 10.74, "PBE0-D3(BJ)": 10.6, "r²SCAN-D4": 10.68, "B2GP-PLYP-D3(BJ)": 10.47, "CCSD(T)": 10.54}, "agreement": "They agree on its sign, and span 0.27 eV (3% of ωB97M-V's).", "of_which_eV": {"zero-point": -0.14, "spin–orbit": 0.03}, "dissociation_energy_of_W(O)H⁺_into_these_in_ωB97M-V_eV": 2.8}, {"dissociative ionisation": "e⁻ + W(O)H → WO + H⁺ + 2 e⁻", "eV": {"ωB97M-V": 16.12, "PBE0-D3(BJ)": 16.5, "r²SCAN-D4": 16.7, "B2GP-PLYP-D3(BJ)": 16.17, "CCSD(T)": 16.18}, "agreement": "They agree on its sign, and span 0.58 eV (4% of ωB97M-V's).", "of_which_eV": {"zero-point": -0.15, "spin–orbit": -0.01}, "dissociation_energy_of_W(O)H⁺_into_these_in_ωB97M-V_eV": 8.18}, {"dissociative attachment": "e⁻ + W(O)H → WO⁻ + H", "eV": {"ωB97M-V": 1.68, "PBE0-D3(BJ)": 1.81, "r²SCAN-D4": 1.93, "B2GP-PLYP-D3(BJ)": 1.75, "CCSD(T)": 1.64}, "agreement": "They agree on its sign, and span 0.29 eV (17% of ωB97M-V's).", "of_which_eV": {"zero-point": -0.16, "spin–orbit": -0.12}, "dissociation_energy_of_W(O)H⁻_into_these_in_ωB97M-V_eV": 3.16}, {"dissociative attachment": "e⁻ + W(O)H → WO + H⁻", "eV": {"ωB97M-V": 1.9, "PBE0-D3(BJ)": 2.28, "r²SCAN-D4": 2.41, "B2GP-PLYP-D3(BJ)": 2.08, "CCSD(T)": 1.85}, "agreement": "They agree on its sign, and span 0.56 eV (29% of ωB97M-V's).", "of_which_eV": {"zero-point": -0.15, "spin–orbit": -0.01}, "dissociation_energy_of_W(O)H⁻_into_these_in_ωB97M-V_eV": 3.38}, {"ion pair": "e⁻ + W(O)H → WO⁺ + H⁻ + e⁻", "eV": {"ωB97M-V": 9.98, "PBE0-D3(BJ)": 10.02, "r²SCAN-D4": 10.0, "B2GP-PLYP-D3(BJ)": 9.97, "CCSD(T)": 9.82}, "agreement": "They agree on its sign, and span 0.20 eV (2% of ωB97M-V's).", "of_which_eV": {"zero-point": -0.14, "spin–orbit": 0.03}}]}], "notes": ["In ωB97M-V the lowest dissociative ionisation here is e⁻ + W(O)H → WO⁺ + H + 2 e⁻, at 10.74 eV. It's the lowest in the other methods too.", "In ωB97M-V the lowest dissociative attachment here is e⁻ + W(O)H → WO⁻ + H, at 1.68 eV. It's the lowest in the other methods too."]}, "structures": [{"species": "W(O)H", "spin": "quartet", "⟨S²⟩_in_ωB97M-V": 3.77, "spins_relaxed": ["doublet", "quartet"], "electronic_energies_of_other_low_spins_over_this_one_eV": {"doublet": {"ωB97M-V": 0.28, "PBE0-D3(BJ)": 0.39, "r²SCAN-D4": 0.24, "B2GP-PLYP-D3(BJ)": 0.28, "note": "This is a mixture of spins (⟨S²⟩ is 1.22 in ωB97M-V), so the pure doublet's gap may differ much."}}, "starts_relaxed": {"by the learned potential": 18, "by DFT": 10}, "in_ωB97X-D3(BJ)": {"parts": [{"part": "W", "count": 1, "Hirshfeld_charge_e": 0.47, "Hirshfeld_spin": 2.95}, {"part": "O", "count": 1, "distances_Å": {"W–O": 1.681}, "Hirshfeld_charge_e": -0.33, "Hirshfeld_spin": 0.01}, {"part": "H", "count": 1, "distances_Å": {"W–H": 1.762}, "Hirshfeld_charge_e": -0.14, "Hirshfeld_spin": 0.05}], "angles_degrees": {"H–W–O": [122]}, "zero_point_energy_eV": 0.215, "harmonic_wavenumbers_cm⁻¹": "550 1053 1872", "atoms_Å": "W 0.000 0.000 0.000; O -0.278 -1.651 0.147; H 1.379 0.776 0.776"}}, {"species": "W(O)H⁺", "spin": "triplet", "⟨S²⟩_in_ωB97M-V": 2.02, "spins_relaxed": ["singlet", "triplet", "quintet"], "electronic_energies_of_other_low_spins_over_this_one_eV": {"singlet": {"ωB97M-V": 0.35, "PBE0-D3(BJ)": 0.4, "r²SCAN-D4": 0.26, "B2GP-PLYP-D3(BJ)": 0.33, "note": "This is a mixture of spins (⟨S²⟩ is 1.00 in ωB97M-V), so the pure singlet's gap may differ much. It's probably about twice as large."}}, "starts_relaxed": {"by the learned potential": 60, "by DFT": 18}, "in_ωB97X-D3(BJ)": {"parts": [{"part": "W", "count": 1, "Hirshfeld_charge_e": 1.13, "Hirshfeld_spin": 2.06}, {"part": "O", "count": 1, "distances_Å": {"W–O": 1.631}, "Hirshfeld_charge_e": -0.13, "Hirshfeld_spin": -0.07}, {"part": "H", "count": 1, "distances_Å": {"W–H": 1.681}, "Hirshfeld_charge_e": 0.0, "Hirshfeld_spin": 0.01}], "angles_degrees": {"H–W–O": [97]}, "zero_point_energy_eV": 0.246, "harmonic_wavenumbers_cm⁻¹": "680 1174 2113", "atoms_Å": "W 0.000 0.000 0.000; O 0.098 -1.617 0.192; H 1.478 0.389 0.699"}}, {"species": "W(O)H⁻", "spin": "triplet", "⟨S²⟩_in_ωB97M-V": 2.03, "spins_relaxed": ["singlet", "triplet", "quintet"], "electronic_energies_of_other_low_spins_over_this_one_eV": {"singlet": {"ωB97M-V": 0.31, "PBE0-D3(BJ)": 0.24, "r²SCAN-D4": 0.04, "B2GP-PLYP-D3(BJ)": 0.29, "note": "This is a mixture of spins (⟨S²⟩ is 1.06 in ωB97M-V), so the pure singlet's gap may differ much. It's probably about twice as large."}, "quintet": {"ωB97M-V": 0.34, "PBE0-D3(BJ)": 0.13, "r²SCAN-D4": 0.07, "B2GP-PLYP-D3(BJ)": 0.35}}, "starts_relaxed": {"by the learned potential": 44, "by DFT": 22}, "in_ωB97X-D3(BJ)": {"parts": [{"part": "W", "count": 1, "Hirshfeld_charge_e": -0.33, "Hirshfeld_spin": 1.99}, {"part": "O", "count": 1, "distances_Å": {"W–O": 1.707}, "Hirshfeld_charge_e": -0.45, "Hirshfeld_spin": -0.02}, {"part": "H", "count": 1, "distances_Å": {"W–H": 1.793}, "Hirshfeld_charge_e": -0.22, "Hirshfeld_spin": 0.03}], "angles_degrees": {"H–W–O": [123]}, "zero_point_energy_eV": 0.193, "harmonic_wavenumbers_cm⁻¹": "453 989 1677", "atoms_Å": "W 0.000 0.000 0.000; O -0.241 -1.681 0.172; H 1.429 0.852 0.668"}}], "notes_on_the_results": {"doubts": ["CCSD(T) is unsure, since its triples move it by 0.65 eV for e⁻ + W(O)H → WH⁺ + O + 2 e⁻ (and over 0.6 eV for 1 more threshold).", "In the reference determinant of B2GP-PLYP-D3(BJ), W(O)H⁻ is a mixture of spins (⟨S²⟩ is 2.16, against 2.00 for a pure triplet), which makes B2GP-PLYP-D3(BJ) less sure.", "In the reference determinant of B2GP-PLYP-D3(BJ), WH⁻ is a mixture of spins (⟨S²⟩ is 6.48, against 6.00 for a pure quintet), which makes B2GP-PLYP-D3(BJ) less sure.", "The methods disagree on the spin of WO: the singlet is lower in r²SCAN-D4, by up to 0.03 eV. The relaxed WO is taken as the triplet in every method."]}, "run_times": ["search over shapes, conformers and spins, with the learned potential OrbMol-v2, 2 runs (2 to 3 atoms): 12 to 15 s each on 4 vCPUs (AMD EPYC).", "ωB97X-D3(BJ) relaxations of a neutral species, with its vibrations, and its single points in four functionals and with spin–orbit coupling, and its ions at that structure, its Hartree–Fock orbitals and its dipole in small fields, in PySCF, 5 runs (1 to 3 atoms): 6 to 455 s each on 4 vCPUs (AMD EPYC).", "CCSD(T) in a quadruple-zeta basis, in PySCF, 3 runs (3 atoms): 66 to 254 s each on 8 vCPUs (AMD EPYC).", "search over the ions' shapes, conformers and spins, with the learned potential OrbMol-v2 (3 atoms): 21 s on 4 vCPUs (AMD EPYC).", "ωB97X-D3(BJ) relaxations of a cation, with its vibrations, and its single points in four functionals and with spin–orbit coupling, in PySCF, 5 runs (1 to 3 atoms): 4 to 263 s each on 4 vCPUs (AMD EPYC).", "ωB97X-D3(BJ) relaxations of an anion, with its vibrations, and its single points in four functionals and with spin–orbit coupling, in PySCF, 5 runs (1 to 3 atoms): 4 to 539 s each on 4 vCPUs (AMD EPYC, Intel Xeon).", "CCSD(T) in a quadruple-zeta basis, in PySCF, 12 runs (1 to 2 atoms): 4 to 152 s each on 4 vCPUs (AMD EPYC)."]}